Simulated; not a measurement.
{"series": "Permittivity and gap: a (111) superlattice of perovskite BaTiO₃ and BaZrO₃, stress-free", "what_changes": "the number of planes of each", "about": "These values are gathered from the members' own records, and the series may have further members that aren't given here. A pair of members is compared in the methods that have both. The methods disagree on it if two put it in opposite orders, each by more than any stated margin, and it's otherwise too close to tell if one is within that margin. Signs are counted likewise. A percentage is null where the mean size is within the margin. Agreement between methods doesn't show that they're right.", "quantities": [{"quantity": "1000 over the mean static permittivity", "methods_and_checks": [{"for": ["BaTiO₃ alone"], "about": "DFT in VASP at 0 K, in small ordered cells, from structures that the learned potential PET-MAD proposed. Each functional has its own relaxations. A ferroelectric cell's permittivity is that of one frozen domain. So a dopant or strain that makes it more polar can lower it here, and yet raise it at room temperature, by bringing the Curie point nearer. No such permittivity has a check against measurements. Of the checks against measurements that bear on such cells, r²SCAN+rVV10 passed 2 and missed 2, as the members' records say."}, {"for": ["3 and 1", "1 and 1", "2 and 2"], "about": "DFT in VASP at 0 K, in small ordered cells, from structures that the learned potential PET-MAD proposed. Each functional has its own relaxations. A ferroelectric cell's permittivity is that of one frozen domain. So a dopant or strain that makes it more polar can lower it here, and yet raise it at room temperature, by bringing the Curie point nearer. No such permittivity has a check against measurements. Of the checks against measurements that bear on such cells, r²SCAN+rVV10 passed 2 and missed 2, as the members' records say. None was of a superlattice."}], "members": [{"member": "BaTiO₃ alone", "note": "By formal charges, its ions' shifts give a polarisation in µC/cm² of 23.4 in r²SCAN+rVV10, 22.7 in PBEsol and 17.7 in the LDA. Its own record lists a doubt.", "r²SCAN+rVV10": 20.5, "PBEsol": 17.9, "LDA": 11.2}, {"member": "3 and 1", "note": "By formal charges, its ions' shifts give a polarisation in µC/cm² of 14.9 in r²SCAN+rVV10, 14.7 in PBEsol and 8.6 in the LDA. Its own record lists a doubt.", "r²SCAN+rVV10": 9.8, "PBEsol": 8.4, "LDA": 3.5}, {"member": "1 and 1", "r²SCAN+rVV10": 10.1, "PBEsol": 8.5, "LDA": 11.3}, {"member": "2 and 2", "note": "By formal charges, its ions' shifts give a polarisation in µC/cm² of 7.6 in r²SCAN+rVV10, 8.2 in PBEsol and 0 in the LDA. Its own record lists a doubt.", "r²SCAN+rVV10": 3.9, "PBEsol": 2.8, "LDA": 2.8}], "agreement": {"margin": 0.4, "all methods": {"on_each_member's_sign": {"agree": 4, "disagree": 0}, "on_each_pair's_order": {"agree": 4, "disagree": 0, "too_close_to_tell": 2}}, "PBEsol against r²SCAN+rVV10": {"on_each_member's_sign": {"agree": 4, "disagree": 0}, "on_each_pair's_order": {"agree": 5, "disagree": 0, "too_close_to_tell": 1}, "mean_difference": -1.68, "mean_absolute_difference_as_percent_of_the_mean_size": 15.1, "mean_absolute_difference_in_changes_between_members_as_percent_of_their_mean_size": 9.4}, "LDA against r²SCAN+rVV10": {"on_each_member's_sign": {"agree": 4, "disagree": 0}, "on_each_pair's_order": {"agree": 4, "disagree": 0, "too_close_to_tell": 2}, "mean_difference": -3.88, "mean_absolute_difference_as_percent_of_the_mean_size": 40.4, "mean_absolute_difference_in_changes_between_members_as_percent_of_their_mean_size": 73.3}}}, {"quantity": "the gap, in eV", "methods_and_checks": [{"for": ["BaTiO₃ alone"], "about": "DFT in VASP at 0 K, in small ordered cells, from structures that the learned potential PET-MAD proposed. Each functional has its own relaxations, but for the hybrids and any G₀W₀, which are on the r²SCAN+rVV10 structures. Of the checks against measurements that bear on such cells, HSE06 passed 1 and missed none, as the members' records say."}, {"for": ["3 and 1", "1 and 1", "2 and 2"], "about": "DFT in VASP at 0 K, in small ordered cells, from structures that the learned potential PET-MAD proposed. Each functional has its own relaxations, but for the hybrids and any G₀W₀, which are on the r²SCAN+rVV10 structures. Of the checks against measurements that bear on such cells, HSE06 passed 1 and missed none, as the members' records say. None was of a superlattice."}], "members": [{"member": "BaTiO₃ alone", "note": "Its own record lists a doubt.", "r²SCAN+rVV10": 2.75, "PBEsol": 2.32, "LDA": 2.13, "HSE06": 3.87, "dielectric-dependent hybrid": 3.88, "G₀W₀": 4.3}, {"member": "3 and 1", "note": "Its own record lists a doubt.", "r²SCAN+rVV10": 2.63, "PBEsol": 2.22, "LDA": 2.11, "HSE06": 3.74, "dielectric-dependent hybrid": 3.76}, {"member": "1 and 1", "r²SCAN+rVV10": 2.82, "PBEsol": 2.38, "LDA": 2.4, "HSE06": 3.91, "dielectric-dependent hybrid": 3.98}, {"member": "2 and 2", "note": "Its own record lists a doubt.", "r²SCAN+rVV10": 2.74, "PBEsol": 2.34, "LDA": 2.28, "HSE06": 3.84, "dielectric-dependent hybrid": 3.92}], "agreement": {"margin": 0.02, "all methods": {"on_each_member's_sign": {"agree": 4, "disagree": 0}, "on_each_pair's_order": {"agree": 4, "disagree": 1, "too_close_to_tell": 1}}, "PBEsol against r²SCAN+rVV10": {"on_each_member's_sign": {"agree": 4, "disagree": 0}, "on_each_pair's_order": {"agree": 5, "disagree": 0, "too_close_to_tell": 1}, "mean_difference": -0.42, "mean_absolute_difference_as_percent_of_the_mean_size": 15.4, "mean_absolute_difference_in_changes_between_members_as_percent_of_their_mean_size": 24.1}, "LDA against r²SCAN+rVV10": {"on_each_member's_sign": {"agree": 4, "disagree": 0}, "on_each_pair's_order": {"agree": 4, "disagree": 0, "too_close_to_tell": 2}, "mean_difference": -0.505, "mean_absolute_difference_as_percent_of_the_mean_size": 18.5, "mean_absolute_difference_in_changes_between_members_as_percent_of_their_mean_size": 113.8}, "HSE06 against r²SCAN+rVV10": {"on_each_member's_sign": {"agree": 4, "disagree": 0}, "on_each_pair's_order": {"agree": 5, "disagree": 0, "too_close_to_tell": 1}, "mean_difference": 1.1, "mean_absolute_difference_as_percent_of_the_mean_size": 40.4, "mean_absolute_difference_in_changes_between_members_as_percent_of_their_mean_size": 17.2}, "dielectric-dependent hybrid against r²SCAN+rVV10": {"on_each_member's_sign": {"agree": 4, "disagree": 0}, "on_each_pair's_order": {"agree": 5, "disagree": 0, "too_close_to_tell": 1}, "mean_difference": 1.15, "mean_absolute_difference_as_percent_of_the_mean_size": 42.0, "mean_absolute_difference_in_changes_between_members_as_percent_of_their_mean_size": 31.0}}}, {"quantity": "1000 over the static permittivity normal to the layers", "methods_and_checks": ["DFT in VASP at 0 K, in small ordered cells, from structures that the learned potential PET-MAD proposed. Each functional has its own relaxations. A ferroelectric cell's permittivity is that of one frozen domain. So a dopant or strain that makes it more polar can lower it here, and yet raise it at room temperature, by bringing the Curie point nearer. No such permittivity has a check against measurements. Of the checks against measurements that bear on such cells, r²SCAN+rVV10 passed 2 and missed 2, as the members' records say. None was of a superlattice."], "members": [{"member": "3 and 1", "note": "By formal charges, its ions' shifts give a polarisation in µC/cm² of 14.9 in r²SCAN+rVV10, 14.7 in PBEsol and 8.6 in the LDA. Its own record lists a doubt.", "r²SCAN+rVV10": 11.0, "PBEsol": 9.3, "LDA": 5.7}, {"member": "1 and 1", "r²SCAN+rVV10": 10.1, "PBEsol": 8.5, "LDA": 11.3}, {"member": "2 and 2", "note": "By formal charges, its ions' shifts give a polarisation in µC/cm² of 7.6 in r²SCAN+rVV10, 8.2 in PBEsol and 0 in the LDA. Its own record lists a doubt.", "r²SCAN+rVV10": 9.6, "PBEsol": 6.0, "LDA": 7.9}], "agreement": {"margin": 0.3, "all methods": {"on_each_member's_sign": {"agree": 3, "disagree": 0}, "on_each_pair's_order": {"agree": 1, "disagree": 2}}, "PBEsol against r²SCAN+rVV10": {"on_each_member's_sign": {"agree": 3, "disagree": 0}, "on_each_pair's_order": {"agree": 3, "disagree": 0}, "mean_difference": -2.3, "mean_absolute_difference_as_percent_of_the_mean_size": 22.5, "mean_absolute_difference_in_changes_between_members_as_percent_of_their_mean_size": 142.9}, "LDA against r²SCAN+rVV10": {"on_each_member's_sign": {"agree": 3, "disagree": 0}, "on_each_pair's_order": {"agree": 1, "disagree": 2}, "mean_difference": -1.93, "mean_absolute_difference_as_percent_of_the_mean_size": 26.7, "mean_absolute_difference_in_changes_between_members_as_percent_of_their_mean_size": 464.3}}}, {"quantity": "the permittivity between fields of ±1 MV/cm normal to the layers", "methods_and_checks": ["DFT in VASP at 0 K, in small ordered cells, from structures that the learned potential PET-MAD proposed. Each functional has its own relaxations. Of the checks against measurements that bear on such cells, r²SCAN+rVV10 passed none and missed 1, as the members' records say. None was of a superlattice."], "members": [{"member": "3 and 1", "note": "The field switches it in every functional. Its own record lists a doubt.", "r²SCAN+rVV10": 148.0, "PBEsol": 159.0, "LDA": 219.0}, {"member": "1 and 1", "r²SCAN+rVV10": 93.5, "PBEsol": 112.0, "LDA": 82.3}, {"member": "2 and 2", "note": "Its own record lists a doubt.", "r²SCAN+rVV10": 115.0, "PBEsol": 131.0, "LDA": 114.0}], "agreement": {"margin": 4.4, "all methods": {"on_each_member's_sign": {"agree": 3, "disagree": 0}, "on_each_pair's_order": {"agree": 3, "disagree": 0}}, "PBEsol against r²SCAN+rVV10": {"on_each_member's_sign": {"agree": 3, "disagree": 0}, "on_each_pair's_order": {"agree": 3, "disagree": 0}, "mean_difference": 15.2, "mean_absolute_difference_as_percent_of_the_mean_size": 12.8, "mean_absolute_difference_in_changes_between_members_as_percent_of_their_mean_size": 13.8}, "LDA against r²SCAN+rVV10": {"on_each_member's_sign": {"agree": 3, "disagree": 0}, "on_each_pair's_order": {"agree": 3, "disagree": 0}, "mean_difference": 19.6, "mean_absolute_difference_as_percent_of_the_mean_size": 23.3, "mean_absolute_difference_in_changes_between_members_as_percent_of_their_mean_size": 150.8}}}]}